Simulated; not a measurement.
{"formula": "Sc3Sn7", "space_group": "Cmmm", "property": "optical response and colour of a metal", "method": {"name": "r²SCAN", "program": "dft", "known_error": "In our tests on 21 metals, its reflectance near 633 nm missed the measured one by 4 percentage points in the median, but by 19 to 28 in copper, TiN and AuAl₂, and in an earlier test by 38 in VN."}, "notes": ["The spectrum is that of independent particles, without local fields or spin–orbit coupling. The free electrons' damping isn't calculated, but taken as 0.1 eV. The transitions between bands are smeared by 0.1 eV, and their lifetimes, which would smooth peaks and dips, are left out.", "A reflectance is a flat surface's at normal incidence, and the colour is that of its mirror reflection in daylight. They and ε are means over polarisations. The film is free-standing and has that mean ε, and the sunlight is AM1.5G. The sphere is far smaller than the wavelength, and a value for a range is a mean over photon energy.", "The lowest plasmon is taken as the first energy at which ε₁ rises through zero with an ε₂ under 2, or under 5 if that zero is sharp. The strongest peak of energy loss can lie far higher. Over 8 eV ε₁ often grazes zero, so the plasmon can be many eV wide, and another zero could have counted. Its energy hasn't been tested against measurement.", "The remaining notes are on the crystal's structure and ground state.", "r²SCAN puts grey tin, the reference for Sn, about 0.1 eV per atom too far below white tin, the metal (against the real difference in Mehl et al., arXiv:2010.07168). So a metal's formation energy can be about 0.1 eV too high for each Sn atom, as our fit to measured intermetallics also finds, with a wide scatter. That changes its energy above the hull only where elemental Sn is a competing phase."], "values": {"unscreened_plasma_energy_of_free_electrons_eV": 4.15, "least_unscreened_plasma_energy_over_polarisations_eV": 3.01, "polarisation_of_plasmon_and_onset": "along a", "lowest_plasmon_eV": 14.16, "interband_onset_eV": null, "reflectance_percent": {"450 nm": 62, "550 nm": 64, "633 nm": 66, "650 nm": 66}, "permittivity_at_633_nm": {"ε1": -9.2, "ε2": 27}, "interband_ε2": {"0.5 eV": 123, "0.75 eV": 71, "1 eV": 58, "1.25 eV": 44, "1.5 eV": 38, "2 eV": 26, "3 eV": 18, "5 eV": 7.8}, "plasmonic_quality_−ε1/ε2_at_633_nm": 0.34, "colour_CIELAB": {"L*": 84, "a*": 0, "b*": 1, "C*": 1}, "sunlight_absorbed_by_an_opaque_piece_percent": 31, "daylight_through_a_10_nm_film_percent": 16, "width_of_hyperbolic_range_eV": 0.0, "absorption_of_a_small_sphere_in_water_um2_per_um3": {"400 to 700 nm": 12, "700 to 1350 nm": 3.3}, "mean_interband_ε2_from_800_to_2500_nm": 61}, "structure": {"cell": {"a": 4.317, "b": 25.698, "c": 4.317}, "sites": [["Sc", "2a", 0, 0, 0], ["Sc", "4i", 0, 0.1891, 0], ["Sn", "2c", 0.5, 0, 0.5], ["Sn", "4i", 0, 0.4018, 0], ["Sn", "4j", 0, 0.0986, 0.5], ["Sn", "4j", 0, 0.289, 0.5]], "relaxed_in": "r²SCAN", "starting_structure": "a calculated one from the Open Quantum Materials Database"}, "ground_state": {"method": "r²SCAN", "program": "dft", "energy_above_hull_meV_per_atom": 77, "magnetic_order": "none"}, "notes_on_the_results": {"notes": ["The free electrons' plasma energy is 4.15 eV (4.7 along a, 3.0 along b and 4.5 along c). The plasmon is given for light polarised along a, where the crystal conducts best. With the transitions between bands, the lowest plasmon lies at 14.16 eV, where that polarisation's ε₁ rises through zero and ε₂, with the free electrons' part, is 0.14.", "For light polarised along a, the ε₂ of the transitions between bands is already over 1 at 0.3 eV, the lowest energy that is looked at, so no onset is given. A clear window, in which it stays under 1 just above the plasmon, is looked for only where the plasmon lies under 5 eV.", "At 633 nm, depending on the polarisation, it reflects 67% along a, 65% along b and 65% along c, a contrast of 2 points.", "The absorption of a small sphere of it in water has no strong, clear peak between 0.5 and 5 eV, but rises to 52 μm² per μm³ by 5 eV. The sphere's plasmon needs ε₁ near −3.5 and a small ε₂.", "From 0.3 eV, the lowest energy that is looked at, to 0.55 eV, ε₁ is negative for one polarisation and positive for another. But to count as hyperbolic it has to be larger in size than ε₂ in both, and no such range is 0.05 eV wide. Within that stretch it comes nearest at 0.40 eV, where ε is −128 + 193i along a, 19 + 148i along b and −106 + 194i along c.", "The remaining notes are on the crystal's structure and ground state.", "Another structure of this formula, one from OQMD in space group Cmmm too but with its atoms arranged differently, lies 33 meV per atom below the crystal."]}, "run_times": {"this_property": ["r²SCAN single point with independent-particle optics (10 atoms, 240 k-points, 149 bands, k·p interpolation between the k-points): 2.7 min on 4 vCPUs (AMD EPYC)."]}}